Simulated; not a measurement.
{"molecule": "SiBr(NMe2)", "what": "The cross section and rate for the ionisation of bromo(dimethylamido)silicon by electrons, with its polarisability, in the gas", "formula": "C2H6BrNSi", "ligands": {"NMe2": "dimethylamido"}, "about": "Each species is calculated as one molecule in vacuum, in its lowest form found. Molecules are chosen to fill series, and some have never been made.", "series": ["The ions of Si(NMe2)X, in the gas", "The ions of SiBrX, in the gas", "The ions of SiBr₂₋ₙ(NMe2)ₙ, in the gas", "The ions of SiBr(NMe2)ₙ, in the gas"], "method": {"structure": "The lowest form found of the neutral, a singlet, from starts that the learned potential OrbMol-v2 proposed. It was relaxed in ωB97X-D3(BJ), in PySCF.", "cross_section": "The binary-encounter-Bethe (BEB) model of Kim and Rudd (Phys. Rev. A 50, 3954), a formula with no fitted constant, on the binding and kinetic energies of Hartree–Fock orbitals from PySCF 2.15.1. Those are in def2-TZVP. The level with the largest share (95%) of the orbital that ωB97X-D3(BJ)'s ion lacks is moved to ωB97M-V's vertical ionisation energy, as is any that lies above that, and the others keep Hartree–Fock's energies, which are often too deep. The rates depend strongly on those levels, so they're rougher than the peak. It's the total over all the ions that a collision gives, but leaves out excitation followed by autoionisation. Orbitals of like energies are listed together. Atoms beyond Ne have that basis uncontracted, and SBKJC core potentials, after Huo and Kim (Chem. Phys. Lett. 319, 576). Ionisation from those cores is left out.", "on_G₀W₀'s_levels": "The same sum, on ωB97X-D3(BJ)'s orbitals in that basis, with their binding energies from PySCF's G₀W₀ (density-fitted, by analytic continuation), and with no level moved. Each estimates a band of the photoelectron spectrum, without spin–orbit coupling, though beyond about 20 eV a real band often breaks up into satellites. Levels that DFT puts deeper than 40 eV only keep DFT's energies, and are marked so. A level's make-up is Löwdin's, in the free atoms' orbitals.", "dipole_and_polarisability": "ωB97M-V without its VV10 term, in PySCF, with all electrons in x2c-TZVPPall and diffuse functions. The polarisability is the electronic part alone, from the dipole in small static fields."}, "checks_against_measurements": ["On 13 measured peak cross sections of main-group molecules (etchants, CO2 and halides of Si, Ga, Ge and Sn), BEB on Hartree–Fock's levels is off by a mean of 1.54 Å² (20.6%), and it misses the limits that were set beforehand (20% in values, 50% in their differences, and 85% of those with the right sign). Its mean signed error is -9.8%, and its largest is 3.71 Å². Its differences between related molecules are 38% off, and 10 of the 11 that are clearly not zero have the right sign. On those 13, BEB on G₀W₀'s levels is off by 22.7%, and misses the limits too. On 7 more (alcohols, oxides of nitrogen and C2H2), which are too few to judge, the two are off by 12.5% and 20.6%, or 16.1% and 19.5% with a rough value for SiMe4.", "The rates, and the cross sections away from the peak, aren't checked.", "On 240 measured photoelectron bands up to 20 eV, of 50 small closed-shell molecules with no metal (matched in order), G₀W₀ is off by a mean of 0.24 eV (1.6%) and at most 1.0 eV, which passes the limit of 3% that was set beforehand. On 58 measured first bands of closed shells, many with heavy atoms, G₀W₀ is off by a mean of 0.15 eV (1.3%) and at most 0.5 eV, which passes the limit of 3% that was set beforehand. Radicals' aren't checked.", "On 16 measured polarisabilities (of hydrides, halides, three metallocenes and OsO4), ωB97M-V is off by a mean of 0.31 Å³ (3.6%), which passes the limit of 6% that was set beforehand, as do its trends. It had no case like this one, so this counts as unchecked."], "vertical_ionisation_energy_eV": {"ωB97M-V": 8.98, "PBE0-D3(BJ)": 8.79, "r²SCAN-D4": 8.66, "B2GP-PLYP-D3(BJ)": 8.83, "CCSD(T)": 8.95}, "Hartree–Fock_orbitals_[binding_eV,kinetic_eV,electrons]": [[9.2, 16.7, 2, "moved to the ionisation energy"], [10.4, 34.0, 2], [11.2, 18.6, 2], [11.6, 20.2, 2], [13.4, 28.4, 2], [14.6, 33.2, 2], [15.3, 27.8, 2], [15.6, 22.3, 2], [17.0, 33.8, 2], [17.5, 26.3, 2], [19.0, 29.2, 2], [23.9, 36.9, 2], [26.4, 36.8, 2], [27.7, 13.3, 2], [33.3, 46.5, 2], [306.5, 435.9, 4], [423.9, 601.9, 2]], "BEB_cross_section_Å²": {"10 eV": 0.249, "12 eV": 1.08, "15 eV": 2.9, "20 eV": 6.23, "30 eV": 10.8, "50 eV": 14.2, "70 eV": 14.7, "100 eV": 14.0, "200 eV": 10.8, "500 eV": 6.16, "1000 eV": 3.69}, "its_peak": {"eV": 67, "Å²": 14.7}, "BEB_rate_coefficient_for_Maxwellian_electrons_m³_per_s": {"kT = 2 eV": {"value": 5.5e-16, "with_the_methods'_highest_and_lowest_ionisation_energies": [5.5e-16, 6.3e-16]}, "kT = 3 eV": {"value": 4e-15, "with_the_methods'_highest_and_lowest_ionisation_energies": [4e-15, 4.3e-15]}, "kT = 5 eV": {"value": 2.3e-14, "with_the_methods'_highest_and_lowest_ionisation_energies": [2.3e-14, 2.4e-14]}, "kT = 10 eV": {"value": 1.1e-13, "with_the_methods'_highest_and_lowest_ionisation_energies": [1.1e-13, 1.1e-13]}}, "on_G₀W₀'s_levels": {"G₀W₀_levels_[binding_eV,kinetic_eV,electrons,make-up]": [[9.1, 18.1, 2, "33% Si 3s, 31% Si 3p"], [9.7, 35.5, 2, "53% N 2p, 22% Br 4p"], [10.6, 18.9, 2, "87% Br 4p"], [11.0, 19.1, 2, "72% Br 4p"], [12.6, 30.7, 2, "33% Br 4p, 22% N 2p"], [13.8, 33.4, 2, "52% C 2p, 32% H 1s"], [14.5, 28.4, 2, "59% C 2p, 38% H 1s"], [14.7, 21.4, 2, "31% C 2p, 21% Si 3s"], [15.9, 34.8, 2, "45% C 2p, 30% N 2p"], [16.2, 26.6, 2, "50% C 2p, 24% H 1s"], [17.4, 29.2, 2, "30% C 2p, 29% N 2p"], [21.3, 37.4, 2, "27% H 1s, 24% C 2s"], [23.5, 38.1, 2, "47% C 2s, 30% H 1s"], [23.6, 13.4, 2, "84% Br 4s"], [28.4, 47.1, 2, "46% N 2s, 23% C 2s"], [280.5, 435.5, 4, "99% C 1s", "DFT's"], [392.8, 601.4, 2, "100% N 1s", "DFT's"]], "BEB_cross_section_Å²": {"10 eV": 0.252, "12 eV": 1.34, "15 eV": 3.45, "20 eV": 7.24, "30 eV": 12.3, "50 eV": 15.8, "70 eV": 16.2, "100 eV": 15.4, "200 eV": 11.7, "500 eV": 6.67, "1000 eV": 3.99}, "its_peak": {"eV": 65, "Å²": 16.3}, "BEB_rate_coefficient_for_Maxwellian_electrons_m³_per_s": {"kT = 2 eV": 6.5e-16, "kT = 3 eV": 4.7e-15, "kT = 5 eV": 2.7e-14, "kT = 10 eV": 1.3e-13}, "agreement": "Its first level, at 9.09 eV, is 1% above ωB97M-V's vertical ionisation energy without its spin–orbit shift. Its peak is 11% above that on Hartree–Fock's levels, and its rate at kT = 3 eV is 17% above theirs."}, "in_ωB97M-V": {"dipole_moment_D": 3.22, "mean_polarisability_Å³": 13.1}, "atoms_in_ωB97X-D3(BJ)_Å": "Si 0.000 0.000 0.000; Br 2.157 -0.561 0.453; C -0.424 -2.536 1.316; N -0.858 -1.325 0.639; C -2.311 -1.266 0.494; H 0.659 -2.553 1.410; H -0.745 -3.419 0.753; H -0.868 -2.590 2.316; H -2.798 -1.281 1.475; H -2.603 -0.347 -0.021; H -2.675 -2.119 -0.087", "run_times": ["ωB97X-D3(BJ) relaxations of a neutral species, with its vibrations, and its single points in four functionals and with spin–orbit coupling, and its ions at that structure, its Hartree–Fock orbitals and its dipole in small fields, in PySCF (11 atoms): 1,058 s on 4 vCPUs (Intel Xeon).", "ωB97X-D3(BJ) single points of a neutral and its cation, with the neutral's Hartree–Fock orbitals and G0W0 levels, in PySCF (11 atoms): 85 s on 4 vCPUs (Intel Xeon)."]}